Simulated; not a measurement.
{"formula": "NaFeF3", "space_group": "Cmcm", "property": "surface energy and band edges", "of": {"face": "(1 3 0)", "termination": "NaF, with 2 F at 0.33 Å beneath it as cut"}, "method": {"name": "r²SCAN+U (U = 2.5 eV on Fe) on a slab, with HSE06 for the band edges that are marked so", "program": "dft", "known_error": "Magnets with a gap are untested, and on ten faces of other crystals ionisation energies were on average 0.8 eV too low in r²SCAN and 0.4 eV off in HSE06, and up to 1.7 and 1.1 too low. No slab in those tests had a U."}, "notes": ["The slab was started in the crystal's magnetic order, and no other was tried at the face.", "The band edges are the crystal's own, and leave out the face's states in the gap.", "The moments are sizes, for each element's outermost atoms, however deep those lie. Each is within a sphere whose radius is about 0.4 of its atom's shortest bond, so a change in that bond at the face changes the value by that alone.", "The cut breaks 11.8 Na–F (2.30 to 2.42 Å) and 7.8 Fe–F (2.10 Å) bonds per nm², for the two new faces together.", "The slab is bare and stoichiometric. A learned potential (PET-OMat) chose its cut and starting positions, from which r²SCAN+U relaxed it, with its middle held. A reconstruction may have been missed.", "The remaining notes are on the crystal's structure and ground state.", "The measured crystal that matches it was made under high pressure, and may be only metastable at normal pressure.", "In our tests on five chlorides and bromides, the gap in r²SCAN with a U was up to 1.5 eV too narrow. We have tested no fluoride, whose gap may be several eV too narrow.", "r²SCAN+U can choose the wrong magnetic order, or give one to a crystal that really has none."], "caution": "Some of these results are doubtful; see the notes after them.", "structure": {"cell": {"a": 3.123, "b": 10.176, "c": 7.372}, "sites": [["Na", "4c", 0, 0.25, 0.25], ["Fe", "4a", 0, 0, 0], ["F", "4c", 0, 0.9159, 0.25], ["F", "8f", 0, 0.3684, 0.5588]], "relaxed_in": "r²SCAN+U (U = 2.5 eV on Fe)", "starting_structure": "a measured one from the Crystallography Open Database", "slab": {"atoms": 80, "thickness_A": 18.4, "surface_cell": {"a": 6.92, "b": 7.37, "gamma": 90.0}}}, "values": {"surface_energy_J_per_m2": 0.49, "ionisation_energy_eV": 4.18, "electron_affinity_eV": 1.04, "ionisation_energy_hse06_eV": 4.41, "electron_affinity_hse06_eV": 0.64, "gap_at_face_eV": 2.8, "empty_surface_states_below_conduction_bottom_eV": 0.34, "tensile_surface_stress_averaged_over_directions_N_per_m": 1.0, "outer_atoms_move_out_from_slab_middle_A": {"F": 0.21, "Na": -0.11}, "moment_within_spheres_of_topmost_atoms_μB": {"Fe": 3.4}, "their_moment_within_spheres_in_the_crystal_μB": {"Fe": 3.47}}, "ground_state": {"method": "r²SCAN+U", "program": "dft", "energy_above_hull_meV_per_atom": 5, "magnetic_order": "antiferromagnetic"}, "notes_on_the_results": {"notes": ["Those differ slightly, which adds to the error of any difference between the runs, and can by itself fail a check.", "The lowest of the face's empty states lies only 1.38 eV under the vacuum level, and so may reach well outside the face.", "In HSE06 the crystal and the slab may have their open shells in different states, so its band edges are less sure.", "In the slab's middle, the orbitals that have a U started from the crystal's own filling. Near its faces they went on from a thinner slab's, which had started from that too. The free atoms were slightly shaken. Some or all of the outer Fe ions ended in another filling than the crystal's. The outer ions' other fillings weren't searched, and one may lie lower."]}, "run_times": {"this_property": ["The learned potential PET-OMat, first guess at the structure, which DFT may not use (10 atoms): 8 s on 4 vCPUs (AMD EPYC).", "The learned potential PET-OMat, screening and relaxations of candidate slabs, 3 runs (at most 96 atoms): from 58 s (1 face) to 4.5 min (13 faces) on 16 vCPUs (AMD EPYC), summing to 6.8 min.", "r²SCAN+U relaxation in a fixed cell, 8 runs (spin-polarised): from 19 s (10 atoms, 112 k-points, 4 steps) to 9.4 min (40 atoms, 12 k-points, cell with vacuum, 14 steps) on 16 vCPUs, summing to 30 min.", "r²SCAN+U single point, 4 runs (spin-polarised): from 19 s (10 atoms, 112 k-points) to 26 s (10 atoms, 126 k-points) on 4 vCPUs (AMD EPYC), summing to 95 s.", "r²SCAN+U single point, 9 runs (spin-polarised, cell with vacuum): from 18 s (20 atoms, 28 k-points) to 76 s (80 atoms, 9 k-points) on 16 vCPUs (AMD EPYC), summing to 6.5 min.", "r²SCAN+U single point with band energies, 3 runs (spin-polarised, cell with vacuum): from 73 s (30 atoms, 28 k-points, bands at 53 k-points) to 3.0 min (60 atoms, 14 k-points, bands at 29 k-points) on 16 vCPUs (AMD EPYC), summing to 6.8 min.", "r²SCAN+U single point with band energies, 2 runs (10 atoms, bands at 1 k-point, spin-polarised): 10 s (48 k-points) and 13 s (81 k-points) on 4 vCPUs (AMD EPYC).", "HSE06 single point with band energies (10 atoms, 48 k-points, bands at 1 k-point, spin-polarised): 30 s on 16 vCPUs (AMD EPYC).", "HSE06 single point, 3 runs (spin-polarised, cell with vacuum): from 6.5 min (20 atoms, 12 k-points) to 57 min (50 atoms, 4 k-points) on 16 vCPUs (AMD EPYC), summing to 1.8 h.", "r²SCAN+U relaxation in a fixed cell, with its SCF unconverged (20 atoms, 24 k-points, spin-polarised, cell with vacuum): 3.0 min on 16 vCPUs (AMD EPYC).", "r²SCAN+U relaxation in a fixed cell (20 atoms, 24 k-points, spin-polarised, cell with vacuum, 9 steps): 12 min on 16 vCPUs (AMD EPYC).", "Together these used 47 vCPU-hours.", "These runs were for 3 cuts of its faces together."]}}